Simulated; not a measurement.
{"formula": "CaAu8Ga4", "space_group": "I4/mmm", "property": "electric field gradients and quadrupole couplings", "method": {"name": "r²SCAN", "program": "dft", "known_error": "These runs use's own PAW data, which differ from the ground state's."}, "notes": ["The gradients are for atoms at rest. Vzz is the tensor's principal value of largest size. A coupling is the size of eQVzz/h, for the isotope's tabulated quadrupole moment Q (Stone, IAEA, INDC(NDS)-0833, 2021). A site's number counts its element's sites in the structure's order.", "Spin–orbit coupling is left out, which can move the gradients at and beside Au. In our tests it moved some heavy elements' by next to nothing, and Bi's in Bi₂Se₃ by over half."], "caution": "Some of these results are doubtful; see the notes after them.", "values": {"sites": {"Ca": {"Vzz_1e21_V_per_m2": 2.13, "asymmetry": 0.0, "isotope": "43Ca", "quadrupole_coupling_size_MHz": 2.1, "highest_NQR_line_MHz": 0.45}, "Au1": {"Vzz_1e21_V_per_m2": 10.7, "asymmetry": 0.41, "Vzz_axis": "at right angles to c (towards a neighbouring Ca)", "isotope": "197Au", "quadrupole_coupling_size_MHz": 141, "highest_NQR_line_MHz": 72.5}, "Au2": {"Vzz_1e21_V_per_m2": -4.54, "asymmetry": 0.21, "Vzz_axis": "at right angles to c", "isotope": "197Au", "quadrupole_coupling_size_MHz": 60.0, "highest_NQR_line_MHz": 30.2}, "Ga": {"Vzz_1e21_V_per_m2": 3.69, "asymmetry": 0.28, "isotope": "69Ga", "quadrupole_coupling_size_MHz": 15.3, "highest_NQR_line_MHz": 7.73}}}, "structure": {"cell": {"a": 9.143, "c": 5.597}, "sites": [["Ca", "2a", 0, 0, 0], ["Au", "8i", 0.3266, 0, 0], ["Au", "8j", 0.279, 0.5, 0], ["Ga", "8f", 0.25, 0.25, 0.25]], "relaxed_in": "r²SCAN", "starting_structure": "a calculated one from the Alexandria database"}, "ground_state": {"method": "r²SCAN", "program": "dft", "energy_above_hull_meV_per_atom": 63, "magnetic_order": "none"}, "notes_on_the_results": {"notes": ["At Au1, a coarser mesh of k-points changes the gradient by 8%.", "At Au2, a coarser mesh of k-points changes the gradient by 16%.", "By Löwdin's projections in the DFT code, Au1's d orbitals hold 9.69 electrons, and dxy + dx²−y² − (dxz + dyz)/2 − dz² is −0.05, with z along the axis of Vzz; Au2's d orbitals hold 9.66 electrons, and dxy + dx²−y² − (dxz + dyz)/2 − dz² is +0.08, with z along the axis of Vzz. These counts move charge from anions to cations, so they compare only between sites with like neighbours, and to about 0.03 electron. A positive imbalance makes Vzz more positive, but uneven p orbitals, which aren't counted, often outweigh it.", "The gradient at Au1 and Au2 is less sure than the known error says. Those of linear gold(I) were 11 to 38% too small, and those of square-planar gold(III) up to 1.9 mm/s off, most of all where the measured one is near zero.", "At Ca and Ga, a coarser mesh of k-points may change the gradient by up to a quarter, or by 0.04 × 10²¹ V/m² where it is small."]}, "run_times": {"this_property": ["r²SCAN single point with electric field gradients (13 atoms, 864 k-points): 90 s on 4 vCPUs (Intel Xeon).", "r²SCAN single point with electric field gradients on a coarser k-mesh as a check (13 atoms, 384 k-points): 54 s on 4 vCPUs (Intel Xeon).", "r²SCAN single point (13 atoms, 384 k-points): 88 s on 4 vCPUs (Intel Xeon).", "Together these used 15 vCPU-minutes."]}}